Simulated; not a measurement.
{"formula": "TlBr", "space_group": "Pm-3m", "property": "the electronic and static permittivities, Born charges and optical vibrations at Γ", "method": {"name": "the dielectric response, starting from the crystal as relaxed in PBE", "program": "our DFT code", "run_in": "PBE", "as_run": ["Our DFT code calculated the response to a field and the vibrations at Γ by perturbation theory in PBE, for the relaxed crystal."], "by_quantity": ["birefringence: PBE, of the electrons alone, at long wavelengths; in size", "refractive index: PBE, of the electrons alone, at long wavelengths"], "in_general": "Perturbation theory gives the electronic permittivity and, except in most magnets, the Born charges. Where it can't take the ground state's functional, another stands in. Harmonic vibrations give the ions' part. Against measurements, r²SCAN's electronic permittivity was typically 5% off (HSE06's 2%), at worst 31% high or 66% low, and the top frequency 3%. Across 120 crystals, r²SCAN's static permittivity was typically 4% off below 20, and 21% above. Our DFT code gives the electrons' response and force constants. A repeat uses VASP. Our own scripts take slopes where runs give only forces or Berry phases, impose symmetry and sum rules, find the modes, and apply Gonze and Lee's formulas."}, "notes": ["Our DFT code calculated the response to a field and the vibrations at Γ by perturbation theory in PBE, for the relaxed crystal."], "caution": "Some of these results are doubtful; see the notes after them.", "values": {"electronic_permittivity": 5.7, "static_permittivity": null, "refractive_index": 2.388, "birefringence": 0, "lowest_optical_vibration_at_Γ_in_cm⁻¹": 17, "highest_vibration_at_Γ_without_the_longitudinal_shift_in_cm⁻¹": 17, "highest_vibration_at_Γ_with_the_longitudinal_shift_in_cm⁻¹": 99}, "structure": {"cell": {"a": 4.053}, "sites": [["Tl", "1a", 0, 0, 0], ["Br", "1b", 0.5, 0.5, 0.5]], "relaxed_in": "PBE", "starting_structure": "a measured one from the Crystallography Open Database"}, "notes_on_the_results": {"notes": ["Electronic permittivity ε∞, with the ions held: 5.70. Well below the gap and above the vibrations, the mean gives a refractive index of 2.388.", "Born charges in e, as means over directions: Tl +2.06, Br −2.06.", "The static permittivity is too unsure to count as a result. A polar vibration, at 17 cm⁻¹, is too near zero to tell whether the crystal would distort, since for such a vibration a real frequency under 20 cm⁻¹ can't be told from an imaginary one. As calculated, the static permittivity would be 184.", "Optical vibrations at Γ, without the longitudinal shift, in cm⁻¹: 17* (×3). Those marked * are infrared-active. With the field that a long polar wave brings, the highest frequency in any direction is 99 cm⁻¹."], "on_the_method": {"caveats": ["The static permittivity is too unsure to count as a result. A polar vibration, at 17 cm⁻¹, is too near zero to tell whether the crystal would distort, since for such a vibration a real frequency under 20 cm⁻¹ can't be told from an imaginary one."]}}, "run_times": {"this_calculation": ["Our DFT code, PBE DFPT Γ-point phonons, permittivity and Born charges with their ground state (2 atoms, 256 k-points, 256-point k-mesh for the field's response in a reduced basis): 11 s on 4 vCPUs (Intel Xeon).", "Our DFT code, PBE DFPT Γ-point phonons with their ground state (2 atoms, 864 k-points): 5 s on 4 vCPUs (Intel Xeon).", "Together these used 64 vCPU-seconds."]}}